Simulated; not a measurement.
{"formula": "BaAuAs2", "space_group": "Cmcm", "property": "Bader charges", "method": {"name": "r²SCAN+rVV10, with Bader's analysis of the density", "program": "our DFT code", "known_error": "In our tests on over 100 crystals, our DFT code's and VASP's mean charges of an element differed by 0.01 e in the median, and by about 0.3 e at most, in perchlorates, where our DFT code's match a calculation with all the electrons."}, "notes": ["Sites are numbered by element in the order of the structure's list, and are given only where an element's atoms differ by 0.05 e or more.", "A Bader charge is not an oxidation state: in a salt it's usually smaller, and in an alloy it also counts how the atoms share the space.", "Our own script averages the atoms' charges, and gives any maximum of the density on a bond between two like atoms of a non-metal or metalloid to those atoms.", "Electrons between the atoms, as in an electride, count as an atom's unless the density has a maximum there.", "The values leave out spin–orbit coupling."], "structure": {"cell": {"a": 4.79, "b": 17.317, "c": 4.766}, "sites": [["Ba", "4c", 0, 0.1052, 0.25], ["Au", "4c", 0, 0.3165, 0.25], ["As", "4c", 0, 0.4691, 0.25], ["As", "4c", 0, 0.75, 0.25]], "relaxed_in": "r²SCAN+rVV10", "starting_structure": "a calculated one from the Alexandria database"}, "values": {"mean_charges_e": {"Ba": 1.34, "Au": -0.48, "As": -0.43}, "charges_of_unlike_sites_e": {"As1": -0.67, "As2": -0.2}, "mean_basin_volumes_Å3": {"Ba": 26.3, "Au": 23.4, "As": 24.6}}, "ground_state": {"method": "r²SCAN+rVV10", "program": "our DFT code", "energy_above_hull_meV_per_atom": 48, "magnetic_order": "none"}, "notes_on_the_results": {"notes": ["The remaining notes are on the crystal's structure and ground state.", "The crystal's relaxation began in space group P2_1/m with 8 atoms in the primitive cell, and ended within 0.03 Å of the higher symmetry of space group Cmcm."]}, "run_times": {"this_property": ["Our DFT code, r²SCAN+rVV10 single point with Bader charges (8 atoms, 504 k-points): 11 s on 16 vCPUs (AMD EPYC)."]}}